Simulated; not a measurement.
{"formula": "La12Ni6Zn", "space_group": "Im-3", "property": "relaxed structure and formation energy", "method": {"name": "r²SCAN", "program": "dft", "known_error": "On alloys and other crystals with few anions or none in our tests, it missed measured formation enthalpies by 0.05 eV per atom and volumes by 1.5% on average. Its competing phases and elements may have used any of our builds. Put on one zero, their energies agreed within 0.13 meV per atom in nine of ten, but about one magnetic run in fifty ended in another state."}, "notes": ["A learned potential took the relaxation's first steps, and DFT finished it. No distortion of lower symmetry was looked for, except any that an order of spins or orbitals brings, so the crystal may be unstable against one.", "The hull is built from a list of measured and predicted phases of these elements, in the same method. Most of those were relaxed by a learned potential and then loosely by DFT, which in a few left the potential's cell as it was.", "In our tests the cohesive energies of 22 transition metals missed by 0.4 eV per atom on average, and a compound carries its elements' errors in proportion.", "The states at the Fermi level are averaged over about 0.1 eV.", "The formation energy is relative to double hcp La, ferromagnetic fcc Ni and hcp Zn.", "Our list of phases has no other structure of this formula, so none was compared."], "values": {"formation_energy_eV_per_atom": -0.232, "energy_above_hull_meV_per_atom": 0, "cohesive_energy_eV_per_atom": 4.26, "band_gap_eV": 0.0, "states_at_fermi_level_per_eV_per_atom": 0.9, "unenhanced_sommerfeld_coefficient_mJ_per_K2_per_mol_of_atoms": 2.13, "density_g_per_cm3": 6.61, "volume_Å3_per_atom": 27.57, "magnetic_order": "none", "dimensions_of_bonding": 3, "is_polar": false, "nearest_neighbours_Å": {"Ni–Ni": 2.57, "La–Ni": 2.74, "La–Zn": 3.65}, "neighbours": {"La": "3 Ni (1 at 2.74 and 2 at 2.97 Å), 1 Zn at 3.65 Å and 10 La (1 at 3.70, 4 at 3.76 and 5 at 3.87 Å) [1 more Ni at 3.73 Å]", "Ni": "1 Ni at 2.57 Å and 6 La (2 at 2.74 and 4 at 2.97 Å)", "Zn": "12 La at 3.65 Å [icosahedron]"}, "lowest_mixture_of_other_formulas": [{"formula": "La7Ni3", "space_group": "P6_3mc", "share_of_atoms": 0.687, "formation_energy_eV_per_atom": -0.2, "structure_is_from": "the Materials Project"}, {"formula": "LaNi", "space_group": "Cmcm", "share_of_atoms": 0.172, "formation_energy_eV_per_atom": -0.264, "structure_is_from": "the Materials Project"}, {"formula": "La11Ni4Zn9", "space_group": "Cmmm", "share_of_atoms": 0.14, "formation_energy_eV_per_atom": -0.332, "structure_is_from": "Alexandria"}], "energy_above_that_mixture_meV_per_atom": -2}, "structure": {"cell": {"a": 10.156}, "sites": [["La", "24g", 0, 0.1821, 0.3095], ["Ni", "12e", 0.1266, 0, 0.5], ["Zn", "2a", 0, 0, 0]], "relaxed_in": "r²SCAN", "before_relaxation": {"source": "a calculated one from the Alexandria database", "space_group": "Im-3", "cell": {"a": 10.179}, "sites": [["La", "24g", 0, 0.1824, 0.3083], ["Ni", "12e", 0.1261, 0, 0.5], ["Zn", "2a", 0, 0, 0]]}}, "notes_on_the_results": {"notes": ["The relaxed crystal is itself among the listed phases, one from Alexandria.", "No lower state came from starting with parallel or opposed spins."]}, "run_times": {"relaxation_and_ground_state": ["The learned potential PET-OMat, first guess at the structure, which DFT may not use (19 atoms): 11 s on 4 vCPUs (Intel Xeon).", "r²SCAN single point, 15 runs: from 17 s (19 atoms, 3×3×3 k-mesh, spin-polarised) to 3.4 min (19 atoms, 4×4×4 k-mesh, spin-polarised, light settings) on 4 vCPUs, summing to 24 min.", "r²SCAN single point (19 atoms, 4×4×4 k-mesh, spin-polarised, light settings): 82 s on 16 vCPUs (Intel Xeon).", "r²SCAN single point (19 atoms, 4×4×4 k-mesh, spin-polarised, light settings): 3 s on one H100 GPU.", "r²SCAN relaxation (19 atoms, 5×5×5 k-mesh, 4 steps): 82 s on 4 vCPUs (Intel Xeon Platinum 8488C).", "r²SCAN single point with band energies (19 atoms, 5×5×5 k-mesh, bands at 35 k-points): 4.0 min on 4 vCPUs (AMD EPYC 7R43).", "Together these used 2.3 vCPU-hours and 3 s of an H100."]}}